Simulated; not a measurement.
{"title": "A matched pair for the selective deposition of Mo: Mo(PhEt)₂, with no inhibitor, on Mo(110) and on H-terminated SiC", "precursor": "Mo(PhEt)₂ [bis(ethylbenzene)molybdenum]", "co-reactant": "H₂ [hydrogen]", "series": ["Selective deposition: each precursor, with no inhibitor, on two surfaces. The first is bare Mo(110), and the second is 4H-SiC(0001), with one H on each top Si atom", "Selective deposition: Mo(PhEt)₂ [bis(ethylbenzene)molybdenum], with no inhibitor, on two surfaces. The first is bare Mo(110), and the second is each member in turn"], "method": "Plane-wave PAW DFT, on periodic slabs. Learned potentials quenched any glass and proposed the poses and paths, and r²SCAN+rVV10 refined the lowest, so it gives the structures, bond lengths and charges. The other functionals' energies are single points on those structures, with hybrids only where the slab has a gap. A lower pose or path may exist, and only a few sorts of first reaction were searched.", "known_errors": "Such calculations failed our test of whether they predict a measured selectivity. A kinetic rule, which we fixed beforehand, turned their energies into a call of growth on one surface, on the other, or with no selectivity. It was right for 22 of 50 published cases (44%), where always saying “no selectivity” is right for 25. Of the 25 selective cases it got 6 and had 3 backwards, and it called 9 of the other 25 selective. Where all the functionals agreed it was right for 19 of 38. On 24 further cases it got 11, as does that same guess. This tests the slabs, the energies and that rule together, and says nothing of any one energy's accuracy. The simpler comparisons of rates that are given here weren't tested themselves, and neither they nor the methods' agreement should be read as a forecast of whether or where a film grows. Each surface is one small, ideal patch, which is taken to stay as it is. A rate is that of the most reactive site that was found, however scarce, so a face with few such sites can seem as reactive as one with many. Steps, grain boundaries, dirt, later reactions, the precursor's decomposition in the gas and the growth of nuclei are left out, so a ratio of first steps' rates isn't a film's selectivity. This method's transition states missed our check against measurements: r²SCAN+rVV10 put 18 of 19, mostly of small molecules on silicon and metals, lower against the gas than experiments do, and was off by 0.38 eV on average (76% of their mean size, or 3.7 decades in a rate at 250 °C), and rev-vdW-DF2 by 0.30 eV (59%). A second check judged r²SCAN+rVV10's mean errors by pass marks that we fixed beforehand. Its measurements are mostly of small molecules, and its desorptions mostly of weakly bound ones, near 200 K. The 55 free-energy barriers to desorption from metals were 22% off, mostly too high, which passes, but is no better than guessing one value for all (rev-vdW-DF2 was 30% off, mostly too low, and misses). Without Au and Ag r²SCAN+rVV10's error is 32%, which would miss. The 31 on bare oxides and graphite were 18% off, which passes (rev-vdW-DF2 was 29% off, and misses). The 20 prefactors of desorption were 1.5 decades off, mostly too high, which only just passes, but is no better than guessing one value for all. The 16 free-energy barriers to a first reaction on metals were 26% off, mostly too low, which misses (rev-vdW-DF2 was 26% off, mostly too low, and misses). The 14 free-energy barriers to a layer's decomposition on metals were 51% off, mostly too high, which misses, and is no better than guessing one value for all (rev-vdW-DF2 was 50% off, and misses). The worst was four times too high, in a perfect layer that left its fragments no free site, and 3 more layers gave no value. The 10 chances that a precursor reacts at a collision were 4.2 decades off, too high in 8, which misses, and is no better than guessing one value for all (rev-vdW-DF2 was 4.0 decades off, too high in 8, and misses). About half of those references are our estimates from the dose that saturates a face, whereas the calculation is for its best site. The 12 chances that H₂ or CH₄ reacts at a collision with a metal were 1.6 decades off, too high in 12, which passes (rev-vdW-DF2 was 1.0 decades off, too high in 10, and passes). The 43 full layers' densities were 27% off, which misses. On metals the outcome was right for 42 of 43 molecules that react on heating, and 18 of 27 that leave whole, which misses. Another 5 of its slowest cases hadn't ended. No rate was checked for a precursor of Mo, Ru or Hf, on a native oxide, or for any precursor on a layer.", "definitions": "Energies are electronic ones, in eV, with no zero-point term. A binding energy, a top and a reaction energy count from the surface and the molecule apart, and are negative where they lie lower. A reaction's top is its highest saddle, or what stands in for one, and its products may lie higher still. Its barrier is that top above the whole molecule's bound state, as it's given. No barrier was searched between that state and the gas or a path's start, so the desorption barrier is taken as the binding's size. A reaction's values are those of the site where its path was followed, and its product may lie lower at another. A table of the fastest reaction's rates takes each method's own fastest at each temperature. A star marks what is bound to the surface, and ·H a molecule or ligand that has taken up a hydrogen.", "rates": {"about": "Rates are by transition-state theory, from each named method's energies on r²SCAN+rVV10's structures, with a value for each temperature. The spread is the range of the methods' logarithms. rev-vdW-DF2 and optB88-vdW are close kin, so their agreement shows little. Gases are ideal, with their translation, rigid rotation, symmetry number and spin. Calculated vibrations are r²SCAN+rVV10's harmonic ones, of the whole molecule and of the surface's light atoms that it engages. A small imaginary one counts as real, and any under 50 cm⁻¹ is raised to that. Estimated vibrations come from a rule of ours, which turns a gas's rigid motions into soft vibrations and is fitted to calculated ones, so their prefactors are only typical ones. On 919 calculated states, most of them outside that fit, it misses the free energy's thermal part by 12% on average (about 13-fold in a rate at 280 °C), and by far more with bulky ligands, so it's shifted to match a like calculated state where there is one. Every site is taken to cover 0.2 nm², to match the calculated one, to ignore its neighbours and to trap each molecule that strikes it while it's empty. Desorption follows from that by detailed balance. “At once” marks a constant over kT/h, about 10¹³ s⁻¹, where this theory fails and no spread is given. A reaction's rate is how fast an unreacted site is converted for good, if that were its only reaction. A product can fall back until its by-product leaves, or until a further step uses it up, which is assumed to take a second. Only the time that a site spends unreacted is counted, so a rate can exceed that step's. An H atom that splits off an arriving molecule on a metal is assumed not to return. The rate includes the wait for a molecule, so it can't exceed the collisions, and methods that all reach that limit may still differ on the barrier. Tunnelling, other conformers and a weakly bound molecule's free gliding are left out, so the spread isn't the whole error. These are single steps on an ideal face, and not rates of growth.", "celsius": [150, 250, 350], "pressures_Pa": {"precursor": 10, "co-reactant": 100}}, "surfaces": {"Mo(110)": {"is": "bare Mo(110)", "work_function_eV": {"r²SCAN+rVV10": 4.74}}, "H-terminated SiC": {"is": "4H-SiC(0001), with one H on each top Si atom", "note": "It ends on a hexagonally stacked bilayer, which is one of this polytype's two sorts of terrace.", "slab's_band_edges_from_the_vacuum_eV": {"r²SCAN+rVV10": {"highest_filled": -6.14, "lowest_empty": -3.3}, "HSE06-D3(BJ)": {"highest_filled": -6.51, "lowest_empty": -3.08}}}}, "precursor_on_the_clean_surfaces": {"H-terminated SiC": {"cell": "0.98 nm², 120 atoms before the gas, 1×1 k-points and 510 eV", "doubts": ["Some of these results are doubtful; see the notes after them."], "whole_molecule": {"held_by": "no bond or hydrogen bond, going by distances", "shortest_distances_Å": {"its H to the face's H": 2.29}, "bader_charge_of_the_bound_molecule_e": 0.04, "binding_energy_eV": {"r²SCAN+rVV10": -0.73, "rev-vdW-DF2": -0.74, "optB88-vdW": -1.02, "HSE06-D3(BJ)": -0.94, "spread": "0.29 eV (40%)"}, "vibrations": "calculated", "desorption": {"log10_prefactor_per_second_at_250_C": 17.7, "log10_rate_constant_per_second": {"r²SCAN+rVV10": [10.1, 11.6, 12.6], "rev-vdW-DF2": [10.1, 11.6, 12.5], "optB88-vdW": [6.7, 8.8, 10.2], "HSE06-D3(BJ)": [7.7, 9.6, 10.9], "spread": [3.4, 2.8, 2.4]}}}, "fastest_reaction_by_r²SCAN+rVV10_at_250_C": {"equation": "Mo(PhEt)₂ → Mo(PhEt)* + PhEt", "sort": "loss of its PhEt to the gas", "lengths_at_its_top_Å": {"Mo–C, parting": 3.34}, "reaction_energy_with_the_by_product_in_the_gas_eV": {"r²SCAN+rVV10": 0.46, "rev-vdW-DF2": 0.47, "optB88-vdW": 0.4, "HSE06-D3(BJ)": 0.11, "spread": "0.36 eV (78%)"}, "desorption_barrier_of_the_by_product_eV": {"r²SCAN+rVV10": 0.62, "rev-vdW-DF2": 0.6, "optB88-vdW": 0.79, "HSE06-D3(BJ)": 0.71, "spread": "0.19 eV (31%)"}, "vibrations": "calculated", "log10_prefactor_per_second_at_250_C": 13.1}, "other_reactions": [{"equation": "Si–H* + Mo(PhEt)₂ → Si–Mo(PhEt)(PhEt·H)*", "doubts": ["Some of these results are doubtful; see the notes after them."], "r²SCAN+rVV10": {"reaction_energy_eV": 2.39}, "notes_on_the_results": {"doubts": ["At 250 °C its product mostly falls back.", "Another proposed path, which might be lower, came to nothing in DFT.", "A stretch of its way has no located saddle, and a higher one may lie there.", "On its path the molecule comes near its periodic image, so the values include that contact."]}}], "notes_on_the_results": {"doubts": ["The bound molecule comes within 2.9 Å of its periodic image, so its energy includes that contact."]}}}, "co_reactant_on_the_clean_surface": {"Mo(110)": {"cell": "1.12 nm², 64 atoms before the gas, 3×3 k-points and 510 eV", "whole_molecule": {"held_by": "2 bonds between its H and the face's Mo", "shortest_distances_Å": {"its H to the face's Mo": 1.88}, "its_most_stretched_bond": "H–H, by 17%", "bader_charge_of_the_bound_molecule_e": -0.17, "binding_energy_eV": {"r²SCAN+rVV10": -0.5, "rev-vdW-DF2": -0.4, "optB88-vdW": -0.35, "spread": "0.15 eV (30%)"}, "vibrations": "calculated", "desorption": {"log10_prefactor_per_second_at_250_C": 14.5, "log10_rate_constant_per_second": {"r²SCAN+rVV10": [9.2, 10.2, 10.9], "rev-vdW-DF2": [10.3, 11.1, 11.7], "optB88-vdW": [10.9, 11.6, 12.1], "spread": [1.7, 1.4, 1.2]}}}, "fastest_reaction_by_r²SCAN+rVV10_at_250_C": {"equation": "H₂ → H* + H*", "sort": "scission of its H–H bond", "lengths_at_its_top_Å": {"H–H, parting": 1.06}, "bader_charge_of_the_gas's_atoms_at_its_end_e": -0.98, "barrier_eV": {"r²SCAN+rVV10": 0.05, "rev-vdW-DF2": 0.07, "optB88-vdW": 0.08, "spread": "0.03 eV"}, "top_eV": {"r²SCAN+rVV10": -0.45, "rev-vdW-DF2": -0.34, "optB88-vdW": -0.27, "spread": "0.18 eV (40%)"}, "reaction_energy_eV": {"r²SCAN+rVV10": -1.62, "rev-vdW-DF2": -1.41, "optB88-vdW": -1.33, "spread": "0.29 eV (18%)"}, "vibrations": "calculated"}, "log10_rate_of_the_fastest_reaction_per_site_per_second": {"r²SCAN+rVV10": [6.3, 6.2, 6.2], "rev-vdW-DF2": [6.3, 6.2, 6.1], "optB88-vdW": [6.2, 6.2, 6.1], "spread": [0.1, 0.0, 0.1]}}}, "comparison": {"about": "These are calculated steps on ideal slabs, and no forecast of whether or where a film grows, even where the methods agree. A rule that we built on such steps called 22 of 50 published cases of selective deposition rightly (44%), where always saying “no selectivity” gets 25. What follows comes from the same states as the rates above. The precursor's uptake is how often an empty site gains it for at least a second. Where the bound molecule stays that long, every collision is assumed to count, less any that a calculated saddle before that state turns back. Otherwise it's the collisions times the chance of its likeliest reaction that leaves its central atom there. It has a range where a product can fall back or carry that atom off, or where the whole molecule, if it ignored its neighbours, would fill most sites but leaves within a second, as the further step that uses that state up takes a second or no time. Where r²SCAN+rVV10 has a by-product leave within that second, its calculated exit is the further step, and gives no range.", "log10_of_the_precursor's_uptake_on_Mo(110)_over_that_on_H-terminated SiC": {"r²SCAN+rVV10": [23.0, 19.5, 17.1], "rev-vdW-DF2": [23.6, 20.0, 17.5], "optB88-vdW": [19.3, 16.5, 14.6], "spread": [4.3, 3.5, 2.9]}, "at_250_C": "By r²SCAN+rVV10, on Mo(110) the precursor binds by 4.0 eV and stays, and is assumed to be taken up at every collision, which is an upper limit, as any barrier on its way in is left out. On Mo(110) its bound state already has a bond far longer than in the gas, and so is partly reacted. On H-terminated SiC the precursor is taken up by reacting (Mo(PhEt)₂ → Mo(PhEt)* + PhEt), at under 10^-10 s⁻¹. On H-terminated SiC that reaction may have an easier way than the one that is given, so the rate may be too low. Its calculated uptake is at least tenfold faster on Mo(110) by all 3 methods."}, "run_times": {"about": "Measured hours of all the calculations that this pair draws on, most of which other records share. A card is a GPU.", "programs": ["dft", "dft", "PET-MAD-S 1.6.0", "simple-dftd3 1.7"], "r²SCAN+rVV10": {"core_hours": 763.44}, "rev-vdW-DF2": {"core_hours": 39.89}, "optB88-vdW": {"core_hours": 40.74}, "HSE06-D3(BJ)": {"core_hours": 16.77}, "ωB97M-V": {"core_hours": 17.32, "card_hours": 0.01}, "searches, and other runs": {"core_hours": 178.86, "card_hours": 0.14}}}